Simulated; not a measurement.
{"formula": "Sr3SnTe4", "space_group": "P4/mmm", "property": "relaxed structure and formation energy", "method": {"name": "r²SCAN+rVV10", "program": "dft", "known_error": "On compounds with a large volume per atom in our tests, it missed measured formation enthalpies by 0.06 eV per atom and volumes by 1.7% on average. Its competing phases and elements may have used any of our builds. Put on one zero, their energies agreed within 0.13 meV per atom in nine of ten, but about one magnetic run in fifty ended in another state."}, "notes": ["The values with spin–orbit coupling rest on a further run, with no atom moved. All the others leave it out.", "The hull is built from a list of measured and predicted phases of these elements, in the same method. Most of those were relaxed by a learned potential and then loosely by DFT, which in a few left the potential's cell as it was.", "A label such as Sr1 counts that element's sites, in the structure's order.", "The formation energy is relative to fcc Sr (ferromagnetic in r²SCAN+rVV10, unlike the real metal; the moments lower that metal by about 8 meV per Sr atom), grey Sn and trigonal Te.", "Our list of phases has no other structure of this formula, so none was compared.", "Without spin–orbit coupling, a narrow gap in r²SCAN+rVV10 of a compound of Sb, Te, Hg or Tl can be too wide as well as too narrow.", "With spin–orbit coupling a gap in r²SCAN+rVV10 is usually too narrow, so it needn't be nearer the real one than the gap without."], "caution": "Some of these results are doubtful; see the notes after them.", "structure": {"cell": {"a": 4.657, "c": 13.226}, "sites": [["Sr", "1a", 0, 0, 0], ["Sr", "2h", 0.5, 0.5, 0.2523], ["Sn", "1b", 0, 0, 0.5], ["Te", "1c", 0.5, 0.5, 0], ["Te", "1d", 0.5, 0.5, 0.5], ["Te", "2g", 0, 0, 0.2547]], "relaxed_in": "r²SCAN+rVV10", "before_relaxation": {"source": "a calculated one, made by putting other elements into a structure from the Materials Project or the Crystallography Open Database and relaxing it with the learned potential PET-OMat", "space_group": "P4/mmm", "cell": {"a": 4.704, "c": 13.332}, "sites": [["Sr", "1a", 0, 0, 0], ["Sr", "2h", 0.5, 0.5, 0.253], ["Sn", "1b", 0, 0, 0.5], ["Te", "1c", 0.5, 0.5, 0], ["Te", "1d", 0.5, 0.5, 0.5], ["Te", "2g", 0, 0, 0.2551]]}}, "values": {"formation_energy_eV_per_atom": -1.577, "energy_above_hull_meV_per_atom": 24, "cohesive_energy_eV_per_atom": 3.99, "band_gap_eV": 0.98, "gap_is_direct": true, "least_direct_gap_eV": 0.98, "density_g_per_cm3": 5.16, "volume_Å3_per_atom": 35.86, "magnetic_order": "none", "formation_energy_with_spin_orbit_eV_per_atom": -1.567, "band_gap_with_spin_orbit_eV": 0.85, "least_direct_gap_with_spin_orbit_eV": 0.85, "dimensions_of_bonding": 3, "is_polar": false, "nearest_neighbours_Å": {"Sn–Te": 3.24, "Sr–Te": 3.28}, "neighbours": {"Sr1": "6 Te (4 at 3.29 and 2 at 3.37 Å) [SrTe₆ octahedron]", "Sr2": "6 Te (1 at 3.28, 4 at 3.29 and 1 at 3.34 Å) [SrTe₆ octahedron]", "Sn": "6 Te (2 at 3.24 and 4 at 3.29 Å) [SnTe₆ octahedron]", "Te1": "6 Sr (4 at 3.29 and 2 at 3.34 Å)", "Te2": "2 Sr at 3.28 Å and 4 Sn at 3.29 Å", "Te3": "1 Sn at 3.24 Å and 5 Sr (4 at 3.29 and 1 at 3.37 Å)"}, "lowest_mixture_of_other_formulas": [{"formula": "SrTe", "space_group": "Fm-3m", "share_of_atoms": 0.75, "formation_energy_eV_per_atom": -2.04, "structure_is_from": "the Materials Project"}, {"formula": "SnTe", "space_group": "Fm-3m", "share_of_atoms": 0.25, "formation_energy_eV_per_atom": -0.283, "structure_is_from": "the Materials Project"}], "energy_above_that_mixture_meV_per_atom": 24}, "notes_on_the_results": {"notes": ["A learned potential took the relaxation's first steps, and DFT finished it. Its relaxation looked for no distortion of lower symmetry, except any that an order of spins or orbitals brings. A separate calculation of its harmonic phonons, in the same method, gave an imaginary mode. That may mean that the crystal would distort at 0 K. These values are for the structure as given.", "Through its 6 Te, Sr1 shares edges with 12 Sr, and corners with 4 Sr (Sr–Te–Sr 180°) and 2 Sn. Through its 6 Te, Sr2 shares edges with 8 Sr and 4 Sn, and corners with 6 Sr (Sr–Te–Sr 179 to 180°). Through its 6 Te, Sn shares edges with 8 Sr and 4 Sn, and corners with 2 Sr and 4 Sn (Sn–Te–Sn 180°).", "The relaxed crystal is itself among the listed phases, one from Alexandria.", "No moments survive from a start with parallel spins.", "The band gap is direct, at X."]}, "run_times": {"relaxation_and_ground_state": ["The learned potential PET-MAD, first guess at the structure, which DFT may not use (8 atoms): 13 s on 4 vCPUs (Intel Xeon).", "r²SCAN+rVV10 single point, 2 runs (8 atoms): 7 s (50 k-points) and 11 s (32 k-points, spin-polarised) on 4 vCPUs (AMD EPYC).", "r²SCAN+rVV10 relaxation (8 atoms, 72 k-points, 5 steps): 21 s on 4 vCPUs (AMD EPYC).", "r²SCAN+rVV10 relaxation (8 atoms, 128 k-points, 3 steps): 10 s on 16 vCPUs (AMD EPYC).", "r²SCAN+rVV10 single point with band energies (8 atoms, 100 k-points, bands at 63 k-points): 7 s on 16 vCPUs (AMD EPYC).", "r²SCAN+rVV10 single point with band energies, 3 runs (8 atoms, 100 k-points): from 9 s (bands at 5 k-points) to 11 s (bands at 7 k-points) on 4 vCPUs (AMD EPYC), summing to 31 s.", "r²SCAN+rVV10+SOC single point with band energies, 2 runs (8 atoms, 50 k-points): 10 s (bands at 9 k-points) and 40 s (with a search for the band edges over many further k-points) on 16 vCPUs (AMD EPYC).", "Together these used 23 vCPU-minutes."]}}